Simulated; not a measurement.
{"formula": "Ag4AlF7", "space_group": "C2/m", "property": "Bader charges", "method": {"name": "r²SCAN, with Bader's analysis of the density", "program": "our DFT code", "known_error": "In our tests on over 100 crystals, our DFT code's and VASP's mean charges of an element differed by 0.01 e in the median, and by about 0.3 e at most, in perchlorates, where our DFT code's match a calculation with all the electrons."}, "notes": ["Sites are numbered by element in the order of the structure's list, and are given only where an element's atoms differ by 0.05 e or more.", "A Bader charge is not an oxidation state: in a salt it's usually smaller, and in an alloy it also counts how the atoms share the space.", "Our own script averages the atoms' charges, and gives any maximum of the density on a bond between two like atoms of a non-metal or metalloid to those atoms.", "The remaining notes are on the crystal's structure and ground state.", "r²SCAN puts Cu's and Ag's filled d levels too high, so such a compound's gap is typically 1 to 2 eV too narrow, and can close."], "structure": {"cell": {"a": 16.901, "b": 3.755, "c": 5.454, "beta": 104.97}, "sites": [["Ag", "4i", 0.3061, 0, 0.817], ["Ag", "4i", 0.4108, 0, 0.4538], ["Al", "2a", 0, 0, 0], ["F", "2b", 0, 0.5, 0], ["F", "4i", 0.0581, 0, 0.7716], ["F", "4i", 0.0933, 0, 0.2485], ["F", "4i", 0.274, 0, 0.2447]], "relaxed_in": "r²SCAN", "starting_structure": "a calculated one from the Alexandria database"}, "values": {"mean_charges_e": {"Ag": 0.77, "Al": 2.64, "F": -0.82}, "charges_of_unlike_sites_e": {"F1": -0.9, "F2": -0.84, "F3": -0.83, "F4": -0.74}, "mean_basin_volumes_Å3": {"Ag": 18.8, "Al": 3.0, "F": 12.7}}, "ground_state": {"method": "r²SCAN", "program": "our DFT code", "energy_above_hull_meV_per_atom": 47, "magnetic_order": "none"}, "run_times": {"this_property": ["Our DFT code, r²SCAN single point with Bader charges (12 atoms, 240 k-points): 23 s on 4 vCPUs (AMD EPYC)."]}}